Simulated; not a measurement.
{"formula": "Li10N3Br", "space_group": "P-6m2", "property": "relaxed structure and formation energy", "method": {"name": "r²SCAN", "program": "dft", "known_error": "On compounds other than oxides and halides in our tests, it missed measured formation enthalpies by 0.06 eV per atom and volumes by 1.6% on average. Its competing phases and elements may have used any of our builds. Put on one zero, their energies agreed within 0.13 meV per atom in nine of ten, but about one magnetic run in fifty ended in another state."}, "notes": ["The hull is built from a list of measured and predicted phases of these elements, in the same method. Most of those were relaxed by a learned potential and then loosely by DFT, which in a few left the potential's cell as it was.", "A label such as Li1 counts that element's sites, in the structure's order.", "The formation energy is relative to bcc Li, N₂ molecules and solid Br₂.", "Our list of phases has no other structure of this formula, so none was compared.", "The gap in r²SCAN is typically 20 to 30% too narrow, by our tests."], "caution": "Some of these results are doubtful; see the notes after them.", "values": {"formation_energy_eV_per_atom": -0.642, "energy_above_hull_meV_per_atom": 0, "cohesive_energy_eV_per_atom": 2.89, "band_gap_eV": 1.94, "gap_is_direct": false, "least_direct_gap_eV": 2.23, "density_g_per_cm3": 1.76, "volume_Å3_per_atom": 12.9, "magnetic_order": "none", "dimensions_of_bonding": 3, "is_polar": false, "nearest_neighbours_Å": {"Li–N": 1.92, "Li–Br": 2.88}, "neighbours": {"Li1": "3 N at 2.02 Å [LiN₃ trigonal plane]", "Li2": "2 N at 2.06 Å, 7 Li (1 at 2.11, 2 at 2.55 and 4 at 2.82 Å) and 2 Br at 2.88 Å", "Li3": "2 N at 1.96 Å (162° apart), 8 Li (2 at 2.47, 2 at 2.55 and 4 at 2.74 Å) and 2 Br at 3.42 Å", "Li4": "2 N at 1.92 Å (180° apart)", "N": "7 Li at 1.92 to 2.06 Å [NLi₇ pentagonal bipyramid]", "Br": "12 Li (6 at 2.88 and 6 at 3.42 Å)"}, "lowest_mixture_of_other_formulas": [{"formula": "Li3N", "space_group": "P6/mmm", "share_of_atoms": 0.714, "formation_energy_eV_per_atom": -0.446, "structure_is_from": "the Materials Project"}, {"formula": "Li5NBr2", "space_group": "Immm", "share_of_atoms": 0.286, "formation_energy_eV_per_atom": -1.119, "structure_is_from": "the Materials Project"}], "energy_above_that_mixture_meV_per_atom": -4}, "structure": {"cell": {"a": 7.363, "c": 3.846}, "sites": [["Li", "1a", 0, 0, 0], ["Li", "3j", 0.1653, 0.8347, 0], ["Li", "3j", 0.5547, 0.4453, 0], ["Li", "3k", 0.8415, 0.1585, 0.5], ["N", "3j", 0.8419, 0.1581, 0], ["Br", "1d", "1/3", "2/3", 0.5]], "relaxed_in": "r²SCAN", "before_relaxation": {"source": "a calculated one from the Materials Project", "space_group": "P-6m2", "cell": {"a": 7.362, "c": 3.851}, "sites": [["Li", "1a", 0, 0, 0], ["Li", "3j", 0.1659, 0.8341, 0], ["Li", "3j", 0.5542, 0.4458, 0], ["Li", "3k", 0.8411, 0.1589, 0.5], ["N", "3j", 0.842, 0.158, 0], ["Br", "1d", "1/3", "2/3", 0.5]]}}, "notes_on_the_results": {"notes": ["A learned potential took the relaxation's first steps, and DFT finished it. Its relaxation looked for no distortion of lower symmetry, except any that an order of spins or orbitals brings. A separate calculation of its harmonic phonons, in the same method, gave an imaginary mode. That may mean that the crystal would distort at 0 K. These values are for the structure as given.", "Through its 2 to 3 N and 0 to 2 Br, each Li shares faces with 0 to 2 Li, edges with 0 to 4 Li, and corners with 12 to 22 Li (Li–N/Br–Li 69 to 180°).", "The relaxed crystal is itself among the listed phases, one from the Materials Project, and the Materials Project or the COD lists a sample in its space group.", "No moments survive from a start with parallel spins.", "The band gap is indirect, from H to Γ. The least direct gap lies at A."]}, "run_times": {"relaxation_and_ground_state": ["r²SCAN single point, 2 runs (14 atoms): 9 s (54 k-points, spin-polarised) and 9 s (250 k-points) on 4 vCPUs (AMD EPYC).", "r²SCAN relaxation (14 atoms, 54 k-points, 4 steps): 7 s on 4 vCPUs (AMD EPYC).", "r²SCAN single point with band energies, 3 runs (14 atoms, 54 k-points): from 8 s (bands at 55 k-points) to 9 s (bands at 21 k-points) on 4 vCPUs (AMD EPYC), summing to 25 s.", "Together these used 3.3 vCPU-minutes."]}}